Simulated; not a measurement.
{"formula": "KF", "space_group": "Fm-3m", "property": "elastic stiffness", "method": {"name": "r²SCAN, from the stresses under strains of about 1% with the atoms relaxed, at 0 K", "program": "our DFT code", "known_error": "In our tests of r²SCAN on semiconductors and insulators without moments, the bulk modulus was typically 6% from the measured one (167 crystals), and the shear modulus 4%, mostly too high (57)."}, "notes": ["The constants are the independent ones, in Voigt's notation.", "The first three moduli are a polycrystal's, as Hill's means of Reuss's and Voigt's bounds, and they give the sound speeds and the Debye temperature. The hydrostatic bulk modulus is a single crystal's, in the limit of zero pressure. The minimum conductivity is Cahill's estimate of what vibrations alone would carry in the same solid fully disordered, at high temperature, and isn't the crystal's.", "An elastically stable crystal can still have unstable vibrations.", "The remaining notes are on the crystal's structure and ground state.", "The gap of a halide in r²SCAN is typically 25 to 35% too narrow, by our tests."], "caution": "The crystal's structure or ground state is in some doubt; see the notes after the results.", "values": {"bulk_modulus_GPa": 35.4, "shear_modulus_GPa": 18.2, "young_modulus_GPa": 46.5, "poisson_ratio": 0.28, "elastically_stable": true, "elastic_constants_GPa": {"C11": 77.4, "C12": 14.4, "C44": 12.3}, "density_g_per_cm3": 2.57, "hydrostatic_bulk_modulus_GPa": 35.4, "bulk_modulus_bounds_GPa": [35.4, 35.4], "shear_modulus_bounds_GPa": [16.3, 20.0], "universal_anisotropy_index": 1.1, "bulk_over_shear_modulus": 1.95, "young_moduli_along_x_y_z_GPa": [72.9, 72.9, 72.9], "linear_compressibilities_along_x_y_z_per_TPa": [9.42, 9.42, 9.42], "longitudinal_sound_speed_km_per_s": 4.82, "transverse_sound_speed_km_per_s": 2.66, "mean_sound_speed_km_per_s": 2.96, "debye_temperature_K": 332, "minimum_lattice_thermal_conductivity_W_per_m_K": 0.8}, "measured": ["The measured bulk modulus is 34.2 GPa, at 4.2 K (quoted by Doll and Stoll, arXiv:cond-mat/9707218, 1997).", "The measured isotropic shear modulus is 16.7 GPa (quoted by Toher et al., arXiv:1611.05714, 2016).", "The measured isotropic Poisson's ratio is 0.275 (quoted by Toher et al., arXiv:1611.05714, 2016).", "The measured longitudinal speed of sound is 4.64 km/s, at 298 K (quoted by Belomestnykh, 2004).", "The measured transverse speed of sound is 2.59 km/s, at 298 K (quoted by Belomestnykh, 2004).", "The measured Debye temperature is 336 K, from elastic constants at 4.2 K (Lewis et al., Physical Review, 1967).", "The measured elastic constants are C₁₁ = 64.9 GPa, C₁₂ = 15.2 GPa and C₄₄ = 12.3 GPa, at room temperature, on a single crystal (quoted by Yousefpour and Bhattacharya, arXiv:2612.09144, 2026).", "Crystals usually soften as they warm, so a modulus that is measured at room temperature tends to lie below the true one at 0 K.", "Measured: C11 65.6 GPa (NaCl structure, single crystal, 298 K, adiabatic, ultrasonic).", "Measured: C11 64.9 GPa (single crystal, 300 K).", "Measured: C11 65.6 GPa (NaCl type, single crystal, 298 K).", "Measured: C12 14.6 GPa (single crystal, 300 K).", "Measured: C12 14.9 GPa (rock salt, single crystal).", "Measured: C44 12.5 GPa (rocksalt).", "Measured: C44 12.32 GPa (single crystal, 300 K).", "Measured: C44 12.5 GPa (cubic, single crystal, 298 K).", "Measured: Debye temperature 335 K.", "Measured: Debye temperature 336 K (cubic).", "Measured: Debye temperature 335 K (from measurements near half the Debye temperature).", "Measured: Poisson's ratio 0.28.", "Measured: Poisson's ratio 0.275 (rock salt, 295 K, Hill average of single-crystal constants, ultrasonic pulse).", "Measured: Young's modulus 42.58 GPa (NaCl structure, polycrystal, 298 K, Voigt-Reuss-Hill average of single-crystal constants, from single-crystal elastic constants).", "Measured: Young's modulus 41 GPa.", "Measured: bulk modulus 30.7 GPa (298 K, compressibility).", "Measured: bulk modulus 31.8 GPa (adiabatic).", "Measured: bulk modulus 30.89 GPa (rock salt, 300 K, isothermal, from single-crystal constants, ultrasonic pulse).", "Measured: density 2.48 g/cm³ (NaCl type, 293 K).", "Measured: density 2.48 g/cm³ (cubic, 298 K).", "Measured: density 2.5 g/cm³ (specific gravity).", "Measured: longitudinal speed of sound 4.618 km/s (rock salt, 295 K, Hill average of single-crystal constants, ultrasonic pulse).", "Measured: shear modulus 16.4 GPa.", "Measured: shear modulus 16.4 GPa (single crystal, Voigt-Reuss-Hill average of single-crystal constants).", "Measured: shear modulus 16 GPa.", "Measured: transverse speed of sound 2.548 km/s (NaCl structure, polycrystal, derived from elastic constants and density, VRH average).", "Measured: transverse speed of sound 2.587 km/s (298 K)."], "structure": {"cell": {"a": 5.318}, "sites": [["K", "4a", 0, 0, 0], ["F", "4b", 0.5, 0.5, 0.5]], "relaxed_in": "r²SCAN", "starting_structure": "a measured one from the Crystallography Open Database"}, "ground_state": {"method": "r²SCAN", "program": "our DFT code", "energy_above_hull_meV_per_atom": 0, "magnetic_order": "none"}, "notes_on_the_results": {"notes": ["The remaining notes are on the crystal's structure and ground state.", "Only estimates put some other structures of this formula higher, so one may still be lower. They rest partly on a stored DFT result in ABINIT's r²SCAN, shifted by a fit to the scale of our DFT code's r²SCAN, and partly on a structure that a learned potential relaxed, and DFT didn't."]}, "run_times": {"this_property": ["Our DFT code, r²SCAN relaxation in a fixed cell for the elastic constants, 2 runs (2 atoms, 8×8×8 k-mesh, 1 step): 4 s each on 4 vCPUs (AMD EPYC)."]}}